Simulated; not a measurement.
{"film": "amorphous In–W oxide (In:W = 14:1)", "defect": "an oxygen vacancy", "series": "Oxygen vacancies in amorphous In–W oxide (In:W = 14:1), from site to site", "method": "Plane-wave PAW DFT in our DFT code, at the one k-point (¼, ¼, ¼) and at the film's own fixed lattice. r²SCAN found the structures, with the middle of a smooth cutoff at 330 eV in the searches and then at 540 eV. HSE06, DD-PBE0 and HISS are single points at those structures, at 510 eV. DD-PBE0 has 1/ε∞ = 0.24 of exact exchange, by the film's calculated ε∞, and HISS is a double range-separated hybrid. An even number of electrons was relaxed without spin, and then tested for a lower magnetic state in r²SCAN, but in the hybrids' single points only at saddles with a narrow gap, and where W has about a fifth or more of r²SCAN's highest filled level. \"HSE06, relaxed\" is no single point, but has each structure converged again in HSE06. At each charge DFT relaxed starting structures about the site, and for a full shell that stayed there a learned potential proposed more. The lowest form at the site was taken, which needn't be the lowest in the cell. Where hops were searched, it then settled, step by step, into any lower minimum that it reaches with its electrons kept, either over less than 0.2 eV or, if that minimum is no hop away, by a way no higher than its lowest hop. Values are for the settled form unless they say otherwise. No search was made for single electrons on one or two W ions, which r²SCAN may not hold. A vacancy lies at that O site of the perfect film which is left over when all O are matched to those by the least movement, so it can move while trapped electrons stay on some of the same metals. An ionised one often settles at another site, and its main level then includes that move. Annealing, which wasn't done, would let an ionised one find lower sites and the glass close up further about it, and so raise its levels. Where no other start held two electrons, some moved metals or an O by 1 to 3 Å to make room for them, and how fast such a form arises is unknown. A formation energy has the Fermi level at the conduction edge, counts O from ½O₂ and H from ½H₂ at rest, and has Kumagai and Oba's correction for a charge's images. A level (q/q′) is the Fermi level at which those charges tie. Levels are counted from the same method's conduction edge in the perfect cell, with its atoms at rest, so a negative one is in the gap and a positive one in the band. That edge is at Γ, from a 2×2×2 mesh. Electrons that spread over more than a quarter of the atoms are the band's, and give no value. Atoms' shares and charges, lengths and harmonic wavenumbers are r²SCAN's. A free energy adds the ideal gas and three modes for each atom that comes or goes, and no other change in the film's vibrations or edges. To see whether the glass itself had relaxed, each full shell's form was undone, with any missing O put back in the best of up to 25 holes. A form one hop away wasn't, and may include such a gain. It's the end of one of the lowest few hops, and others may end lower. A metal counts as bonded to O and to H within 2.65 and 2.45 Å for In and 2.55 and 2.25 Å for W. A bond to O is broken or made if it passes that by 0.15 Å on both sides. Coordinates are in Å from the O, the vacant site, the H or the middle of two H.", "film's_making": "The film is modelled by 6 cubic and periodic cells of 156 atoms, with no surface and no hydrogen of their own. They're fully oxidised (In at +3, W at +6), so no cation dopes them, and they have no carriers. A learned potential cooled each from a melt, at 30 K/ps from 1,900 to 700 K, at no pressure. Its cations began mixed at random, and cells so small can't show whether they would separate. 1 more of this film's cells was dropped for beginning to crystallise. r²SCAN relaxed the cells to zero pressure, though a cube keeps a shear stress, mostly of 1 to 2 GPa, and aged them: it put a vacancy (neutral, and +2) or a proton at each O, or a hydride beside each metal atom, relaxed, undid that and relaxed again, and kept forms that were over 0.04 eV lower with no O–O or metal–metal bond. A wider search can still find lower ones. A sputtered or ALD film isn't made so, and its structure may differ.", "known_errors": "A random sample of defects was repeated, across some tens of amorphous oxides of In or Sn with various other cations. At the same structures, 34 r²SCAN levels differed in VASP by 0.03 eV, and 70 formation energies by 0.05 (root mean squares; 2 and 4% of the gap). From each method's conduction edge, 136 levels lay on average 0.53 eV higher in r²SCAN than in the RPA with G₀W₀'s edge, and 0.38 higher in HSE06 (20 and 14% of G₀W₀'s gap). DD-PBE0's and HISS's differed from the RPA's by 2 and 4% of it (root mean squares), though their gaps are 19 and 23% wider. None of those was a one-electron level, or that of a hydroxyl's own search. The following tests are of the same methods in amorphous In–Ga–Zn oxides, and not in this film. At 34 sites r²SCAN's search was repeated with twice the effort and another seed. Of their 60 forms, 49 kept their energy within 0.05 eV. Seven came out lower, by up to 0.4 eV (about 30% of r²SCAN's gap), and four higher, by up to 0.75. Forms in five compositions were relaxed again in cells eight times as large, in r²SCAN at the lower cutoff and with no new search. Some bare vacancies then gave their electrons to the band, and fell by 0.4 to 1.5 eV (30% of r²SCAN's gap or more), so the small cell can hold forms that a film wouldn't. They were all three neutral ones whose filled level lay within 0.3 eV of the conduction edge, three of 13 from there to 0.7, and seven of nine at +1 within 0.6, but none of 13 deeper forms. With electrons kept at the defect, 39 levels moved by 0.05 eV (root mean square; 4% of that gap), and 81 formation energies by 0.06, but 20 others, in which more than five atoms move over 0.5 Å, by 0.18 (15%). Where the ionised vacancy barely stays at its site, how far it settles depends on the search. ", "lab_check": "Nothing that this method gives for defects in this film has been checked against measurements. Against six measured amorphous oxides with Sn or Mg, HSE06's gaps were on average 31% too narrow, and HISS's and DD-PBE0's 12 and 15% off (root mean squares). What follows is of the same method in oxides of In, Ga and Zn alone. We found no measured thermodynamic level or formation energy of this defect in an amorphous film, so those and their trends with composition are unchecked. In crystalline ZnO, each method makes the vacancy deep, with no stable +1 charge, as is observed. Its filled level's depth there was 32% (1.0 eV) less than its absorption peak's energy in HSE06, which misses our bar of 0.8 eV, and 9 to 11% less in DD-PBE0 and HISS. With no bar set, 53 neutral vacancies' filled levels in amorphous InGaZnO₄ were compared with the mean optical depths of states in two sorts of transistor, which were put down to vacancies only by comparison with DFT. On average HSE06's were 17 and 31% too shallow, DD-PBE0's 36 and 13% too deep, and HISS's within 15%. HSE06's gap of amorphous InGaZnO₄ is 21% under measured ones, and DD-PBE0's and HISS's are 8 to 9% over.", "cell": {"atoms": "In56 W4 O96", "side_Å": 12.72, "film's_density_g/cm³": 7.04}, "site": "cell 6, site 95 (In4), an O that was chosen at random, apart from its cell's others", "that_O_in_the_perfect_film": {"its_metals_(and_how_many_O_each_has)": "In at 2.12 Å (5 O), In at 2.18 Å (5 O), In at 2.19 Å (6 O), In at 2.49 Å (7 O)", "Bader_charge_e": -1.28, "electron's_potential_energy_over_the_mean_at_O_eV": 0.03, "atoms_within_3.5_Å_xyz": "O 0.00 0.00 0.00; In 0.90 -1.86 0.45; In 0.47 1.38 1.62; In -1.01 0.17 -1.94; In -2.25 -0.52 0.93; O -0.74 -1.71 1.89; O -1.72 1.46 1.71; O -2.62 0.80 -0.80; O -2.13 -1.98 -0.92; O 0.00 1.76 -2.68; O 2.89 -1.48 0.17; O 2.71 0.94 1.85"}, "cell's_gap_eV": {"r²SCAN": 1.16, "HSE06": 2.12, "DD-PBE0": 2.72, "HISS": 3.06, "HSE06, relaxed": 2.18}, "calculated_static_permittivity_in_the_correction": 18.3, "charges": [{"charge": "+2", "starting_structures": "27, of which 3 went to another place or bonding", "film's_change": {"furthest_move": "O by 1.12 Å", "move_over_0.5_Å": "9 O and 4 In", "bonds_broken": "8 In–O", "bonds_made": "10 In–O"}, "atoms_within_3.5_Å_xyz": "O -0.23 -0.83 1.41; In 0.47 1.27 1.76; In 1.07 -2.09 0.41; In -2.31 -0.49 0.97; O -2.54 0.71 -0.87; O -1.69 1.57 1.62; O 0.11 1.86 -2.45; O -2.16 -2.04 -0.89; In -1.52 0.68 -2.72; O 2.99 -1.52 0.14; O 2.71 0.77 1.91; O -0.27 -0.99 -3.34", "formation_energy_eV": {"r²SCAN": 2.43, "HSE06": 2.46, "DD-PBE0": 3.03, "HISS": 3.5, "HSE06, relaxed": 2.58}, "of_which_the_images'_correction_in_r²SCAN_eV": 0.19, "a_lower_form_one_hop_away": {"hop": "the vacancy moves", "barrier_in_r²SCAN_eV": 1.06, "formation_energy_eV": {"r²SCAN": 1.46, "HSE06": 1.57, "DD-PBE0": 2.12, "HISS": 2.66}}}, {"charge": "+1", "starting_structures": "7, of which 5 gave electrons to the conduction band", "trapped_electrons": {"of_the_highest_filled_level": "In with 4 O has 21% (and gains 0.32 e), In with 4 O has 12% (and gains 0.19 e)", "closest_of_those_metals": "In–In at 3.43 Å, against 3.47 in the perfect film"}, "film's_change": {"furthest_move": "O by 1.21 Å", "move_over_0.5_Å": "9 O and 3 In", "bonds_broken": "4 In–O", "bonds_made": "7 In–O"}, "trapped_electrons'_Kohn–Sham_level_eV": {"r²SCAN": -0.22, "HSE06": -0.55, "DD-PBE0": -1.12, "HISS": -0.95, "HSE06, relaxed": -0.72}, "formation_energy_eV": {"r²SCAN": 2.93, "HSE06": 2.99, "DD-PBE0": 3.28, "HISS": 3.9, "HSE06, relaxed": 3.05}, "of_which_the_images'_correction_in_r²SCAN_eV": 0.05}, {"charge": "0", "starting_structures": "35, of which 6 gave electrons to the conduction band", "trapped_electrons": {"of_the_highest_filled_level": "In with 4 O has 19% (and gains 0.52 e), In with 4 O has 18% (and gains 0.51 e)", "closest_of_those_metals": "In–In at 2.94 Å, against 3.47 in the perfect film"}, "film's_change": {"furthest_move": "O by 1.13 Å", "move_over_0.5_Å": "9 O and 3 In", "bonds_broken": "4 In–O", "bonds_made": "6 In–O"}, "atoms_within_3.5_Å_xyz": "In 0.88 -1.03 -0.24; In 0.63 1.32 1.51; O -0.62 -1.72 1.66; O 0.25 -0.82 -2.34; In -2.32 -0.63 1.01; O -2.50 0.63 -0.83; O -1.64 1.42 1.67; In -1.37 0.60 -2.63; O 0.13 1.95 -2.46; O 2.95 -1.23 -0.09; O -2.28 -2.13 -0.83; O 1.19 -3.06 -1.10", "trapped_electrons'_Kohn–Sham_level_eV": {"r²SCAN": -0.47, "HSE06": -0.93, "DD-PBE0": -1.52, "HISS": -1.38, "HSE06, relaxed": -1.15}, "formation_energy_eV": {"r²SCAN": 2.9, "HSE06": 2.71, "DD-PBE0": 2.72, "HISS": 3.24, "HSE06, relaxed": 2.73}}], "level_(+2/0)_from_the_conduction_edge_eV": {"r²SCAN": 0.23, "HSE06": 0.12, "DD-PBE0": -0.15, "HISS": -0.13, "HSE06, relaxed": 0.07}, "that_level_with_the_lower_forms_one_hop_away_eV": {"r²SCAN": 0.72, "HSE06": 0.57, "DD-PBE0": 0.3, "HISS": 0.29}, "stable_charge_at_the_conduction_edge,_before_any_hop": {"r²SCAN": "+2", "HSE06": "+2", "DD-PBE0": "0", "HISS": "0", "HSE06, relaxed": "+2"}, "those_methods_agree_on_it": false, "levels_with_every_charge_at_the_chosen_site_eV": {"(+2/+1)": {"r²SCAN": 0.5, "HSE06": 0.53, "DD-PBE0": 0.25, "HISS": 0.4, "HSE06, relaxed": 0.46}, "(+1/0)": {"r²SCAN": -0.03, "HSE06": -0.28, "DD-PBE0": -0.56, "HISS": -0.66, "HSE06, relaxed": -0.31}}, "correlation_energy_U_there,_the_second_electron's_level_less_the_first's_eV": {"r²SCAN": -0.53, "HSE06": -0.8, "DD-PBE0": -0.8, "HISS": -1.06, "HSE06, relaxed": -0.77}, "notes": ["At charge +1, in r²SCAN and HSE06, the highest filled level lies over the conduction edge or within 0.6 eV of it, so in a larger cell the band may take its electrons.", "At charge 0, the film doesn't go back once the defect is undone, but in r²SCAN stays 0.38 eV over where it began.", "In DD-PBE0 and HISS, the other charge is the stable one after that hop.", "HSE06's relaxation of the perfect film moved an atom by 0.7 Å, so its formation energies may include a change of the film's own."], "note_on_the_runs": "A run of rough relaxations has up to four, with the time of all and the steps of the longest.", "run_times": ["rough r²SCAN relaxations of a search, in our DFT code, 52 runs (155 to 156 atoms): 62 to 1,702 s each on 4 vCPUs (AMD EPYC, Intel Xeon).", "relaxations with a learned potential, and not DFT, 2 runs (155 atoms): 9 s each on one shared H100.", "r²SCAN relaxation and single point, in our DFT code, 6 runs (155 to 156 atoms): 303 to 873 s each on 8 vCPUs (AMD EPYC, Intel Xeon).", "single points in HSE06, DD-PBE0, HISS, with the search for lower states, in our DFT code, 4 runs (155 to 156 atoms): 44 to 105 s each on one H100.", "HSE06 relaxation and single point, in our DFT code, 4 runs (155 to 156 atoms): 24 to 43 s each on one H100.", "the molecule O₂ in each method, in our DFT code (2 atoms): 331 s on 8 vCPUs (AMD EPYC 9755).", "r²SCAN force constants by finite differences, in our DFT code (156 atoms): 383 s on 8 vCPUs (Intel Xeon).", "single points in r²SCAN, HSE06, DD-PBE0, HISS, with the search for lower states, in our DFT code (156 atoms): 118 s on one H100.", "single points in HSE06, with the search for lower states, in our DFT code (156 atoms): 45 s on one H100."]}